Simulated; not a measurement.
{"formula": "NaCa2Si3O8(OH)", "space_group": "P-1", "property": "point defect", "of": {"defect": "Ca vacancy", "site": ["Ca", "2i", 0.3588, 0.4159, 0.1528]}, "method": {"name": "r²SCAN supercell at one k-point, searched from several starting structures in PBEsol, corrected for its size, and set against HSE06's band edges", "program": "VASP 6.6.1, with our DFT code for the band edges and the permittivity, and pydefect 0.10.1 for the correction", "known_error": "This sort of defect wasn't checked systematically, but donors' levels deeper than 0.1 eV were 0.4 eV from measured ones on average, and anion vacancies' 0.6 eV, and localised holes were up to 0.8 eV too deep; formation energies were 0.5 eV off for Schottky and Frenkel pairs, nearly all in halides, and a like calculation of neutral oxygen vacancies was 0.8 eV off."}, "notes": ["The remaining notes are on the crystal's structure and ground state.", "The gap in r²SCAN is typically 20 to 30% too narrow, by our tests."], "caution": "Some of these results are doubtful; see the notes after them.", "values": {"host_band_gap_eV": 6.76, "stable_charges": null, "transition_levels": [{"charges": "0/-1", "above_valence_band_eV": null, "below_conduction_band_eV": null}, {"charges": "-1/-2", "above_valence_band_eV": 2.95, "below_conduction_band_eV": 3.81, "kind": "hole localised at the defect"}], "formation_energy_with_fermi_level_at_valence_band_top_eV": {"+2": null, "0": null, "-1": 5.34, "-2": null}, "formation_energy_with_fermi_level_in_mid_gap_eV": null, "growth_for_these_energies": {"favours_the_defect": "most", "chemical_potentials_from_elements_at_0_K_eV": {"Ca": -6.37}, "in_equilibrium_with": ["O₂ gas at 1000 K and 1 bar", "solid Na₂Si₂O₅ from the Materials Project", "solid NaSi₂O₄(OH)·H₂O from the Materials Project", "solid SiO₂ from the Materials Project"]}, "opposite_growth": {"chemical_potentials_from_elements_at_0_K_eV": {"Ca": -4.76}, "in_equilibrium_with": ["H₂ gas at 1000 K and 1 bar", "solid CaSiO₃ from the Materials Project", "solid Na₂SiO₃ from the Materials Project"], "adds_to_formation_energy_eV": 1.62}, "unpaired_electrons": {"-1": null, "-2": null}}, "structure": {"cell": {"a": 7.027, "b": 7.033, "c": 7.971, "alpha": 102.44, "beta": 95.27, "gamma": 90.71}, "sites": [["Na", "2i", 0.1579, 0.2444, 0.4459], ["Ca", "2i", 0.3572, 0.9049, 0.1441], ["Ca", "2i", 0.3588, 0.4159, 0.1528], ["H", "2i", 0.032, 0.1354, 0.1639], ["Si", "2i", 0.1536, 0.5466, 0.784], ["Si", "2i", 0.1637, 0.0989, 0.7797], ["Si", "2i", 0.3552, 0.7645, 0.5486], ["O", "2i", 0.0405, 0.9946, 0.1858], ["O", "2i", 0.0431, 0.3464, 0.1808], ["O", "2i", 0.1137, 0.3085, 0.7346], ["O", "2i", 0.2256, 0.5895, 0.6022], ["O", "2i", 0.2263, 0.9644, 0.5986], ["O", "2i", 0.3224, 0.6038, 0.9388], ["O", "2i", 0.3267, 0.1125, 0.936], ["O", "2i", 0.3746, 0.7132, 0.3458], ["O", "2i", 0.4461, 0.2028, 0.3296]], "relaxed_in": "r²SCAN", "starting_structure": "a measured one from the Crystallography Open Database"}, "ground_state": {"method": "r²SCAN", "program": "our DFT code", "energy_above_hull_meV_per_atom": 0, "magnetic_order": "none"}, "notes_on_the_results": {"notes": ["Charges from +4 to −2 were calculated, in a supercell of 96 atoms whose images lie 10.0 Å apart. There, at one mean-value k-point, away from Γ, VASP relaxed 51 defect structures with PBEsol, and then, with r²SCAN, the best at each charge that the defect held. A relaxation stops, often at its first step in the second functional, once it is predicted to gain under 4 meV more in the first or 8 meV in the second, and that gain is counted. One that runs out of steps may have up to 50 meV left. The size correction (after Kumagai and Oba) uses a static permittivity of 5.9 to 8.0 by axis. Of two sites it is on the one that is lowest at a charge of −2, by 0.17 eV in PBEsol. Its other charges were started only there, and on another site its levels may differ.", "Aligned by the mean electrostatic potential, HSE06's valence-band top lies 0.81 eV below r²SCAN's, and its conduction-band bottom 0.28 eV above r²SCAN's, whose gap is 5.66 eV with the supercell's settings. Unless it is said below, a deep level stays put while those edges move, so its depth changes by that edge's shift.", "The level (0/−1) isn't given: a further hole may well be held like the one before it, but this method can't show how deeply. At the level (−1/−2) the hole is localised on a single O (one with 1 Ca, 1 Na and 1 Si neighbours). Its energy is taken from the orbital that it empties, in the distorted cell with that orbital filled, since r²SCAN would spread it out, and moves with the valence-band top from r²SCAN to HSE06.", "At a charge of −2, its 6 nearest O (at first 2.31 to 2.43 Å away) move about 0.2 Å outwards. At a charge of +2, one O atom nearby moves 3.1 Å, into the empty site, and then has 2 O at 1.47 Å. At a charge of −1 the defect has the localised hole. 85% of its orbital is on one O, with 7% on another O nearby. The first O's bond to Si, of 1.57 Å, lengthens by 0.09 Å, its bond to Na, of 2.16 Å, lengthens by 0.13 Å, and its bond to Ca, of 2.21 Å, lengthens by 0.27 Å. The O moves 0.20 Å relative to those neighbours.", "At a charge of +3, +2 and 0 at least one starting structure didn't settle, or rearranged the whole cell, and is left out. At a charge of 0 or above, the vacancy's holes can bond the anions around it in many ways. So further starting structures brought those anions together, or moved one towards the empty site. The most promising new structures, if any, were also relaxed in r²SCAN, and count where it finds them clearly lower. A still lower one isn't ruled out.", "Where this defect's charge is +4, +2 or +1, an atom has left its site, or a carrier lies some way off, so the defect has no clear centre. The size correction's point charge is then put at whichever of several places, among the defect's parts, makes the correction largest. One point charge describes so extended a defect only roughly, so those energies and their levels are less sure.", "A state at a charge of 0 isn't counted, since this method can't put a further, loosely held hole on the same footing as the trapped first one.", "By this method a hole also traps itself in the perfect crystal, by 1.15 eV, so no more than the rest of its depth binds it to the defect. Whether a charge more positive than 0 is stable isn't known, since that turns on an energy that this method can't give.", "H₂ and O₂ are taken as no richer than at 1000 K and 1 bar, and all else is at 0 K. With the Fermi level near enough to the conduction-band bottom its energy is below zero, so it would form until it had pushed the Fermi level back.", "Only the nearest neighbours are listed, so longer bonds may be left out. HSE06 often makes so wide a gap too narrow, by a few tenths of an eV or, in the widest, by over 2 eV, so levels may lie further from one edge or both than is given, and one just inside the true gap may be missed. The edges' error also passes into the formation energies of charged states, and of those with a shallow or localised carrier.", "Separate calculations, on this crystal or similar ones, suggest that, at a charge of +4, −1 or −2, the vacancy may have a lower structure than this search found, in which an atom of another element has left its own site for the empty one. So the values that this is estimated to change most aren't given, and others may be off by some tenths of an eV. The other values and notes are for the structures that were found, which may persist behind a barrier that wasn't calculated.", "At one or more charges, the potentials at the distant atoms, on which the correction for the supercell's size is aligned, disagree among themselves. So that correction is unusually uncertain there, and the values that it's likeliest to spoil aren't given."]}, "run_times": {"this_property": ["Our DFT code, r²SCAN single point (32 atoms, 24 k-points): 13 s on 4 vCPUs (Intel Xeon 6975P-C).", "Our DFT code, HSE06 single point with band energies (32 atoms, 18 k-points, bands at 3 k-points): 2.7 min on 16 vCPUs (AMD EPYC).", "Our DFT code, r²SCAN single point with band energies (32 atoms, 48 k-points, bands at 4 k-points): 10 s on 16 vCPUs (AMD EPYC).", "Our DFT code, r²SCAN DFPT Γ-point phonons, permittivity and Born charges with their ground state (32 atoms, 24 k-points, further k-points of its own for the field's response): 69 s on 16 vCPUs (AMD EPYC).", "pydefect, finite-size charge corrections, 45 runs: 2 to 5 s each on 4 vCPUs (AMD EPYC), summing to 2.1 min.", "Its runs, timed or not, include those on the perfect crystal, and any on an element, but not those behind its hull of competing phases."]}}